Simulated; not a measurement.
{"material": "amorphous Si₆₉Ca₃₁ oxide", "nominal_atomic_percent": {"Ca": 11.52, "O": 62.83, "Si": 25.65}, "how_its_cells_were_made": "The learned potential PET-MAD-S 1.6 cooled 6 melts of about 101 atoms (starting temperature 3900 to 4500 K) at 86 to 98 K/ps, with its pressure corrected to DFT's, to 45% of their starting temperature, and then to 300 K in a few ps. VASP, in r²SCAN+rVV10 without spin, then relaxed each glass's atoms and volume at 0 K. Springs kept the hot anions from pairing. So fast a quench leaves more disorder than a real glass has, and the composition may really crystallise or unmix.", "cell": "Number 3 of 6. One cell's values scatter about the glass's.", "atoms_in_the_cell": {"Ca": 12, "O": 64, "Si": 26}, "structure": {"method": "A learned potential's quench, last relaxed in r²SCAN+rVV10 by our DFT code.", "cubic_cell_side_angstrom": 11.406, "positions_angstrom": {"Ca": [[7.47, 1.36, 10.62], [2.25, 8.26, 8.15], [10.15, 4.85, 6.23], [1.04, 6.26, 4.46], [3.44, 2.79, 5.69], [10.74, 1.1, 1.2], [5.64, 0.77, 7.03], [1.68, 3.01, 11.23], [5.87, 5.36, 6.57], [8.6, 5.43, 0.02], [4.02, 5.2, 9.39], [3.71, 9.58, 10.6]], "O": [[8.67, 3.38, 10.59], [7.53, 8.73, 7.02], [9.15, 8.56, 8.74], [1.55, 8.92, 10.35], [4.98, 10.11, 3.17], [6.43, 7.34, 5.08], [3.73, 3.64, 1.57], [5.05, 7.88, 7.13], [1.11, 4.42, 6.13], [4.72, 7.42, 3.09], [2.94, 5.07, 3.88], [0.82, 5.25, 10.85], [11.17, 7.33, 0.19], [4.58, 0.78, 4.95], [7.72, 11.04, 7.78], [3.09, 8.95, 1.72], [3.46, 10.14, 8.33], [10.15, 7.04, 6.54], [9.24, 1.78, 8.73], [1.16, 0.05, 8.25], [0.82, 10.63, 5.74], [3.27, 0.63, 9.99], [5.56, 8.84, 0.96], [11.11, 6.88, 8.95], [5.8, 9.99, 5.62], [4.03, 7.56, 9.54], [10.45, 5.05, 4.02], [8.0, 10.42, 9.98], [5.21, 1.8, 0.14], [4.02, 1.16, 2.31], [5.8, 2.99, 6.19], [1.33, 8.84, 3.81], [6.86, 6.67, 0.08], [3.62, 3.19, 10.05], [7.67, 3.03, 4.29], [10.63, 4.26, 8.93], [0.03, 9.13, 7.67], [7.22, 7.5, 2.56], [8.34, 4.52, 2.27], [5.99, 6.06, 8.69], [6.17, 2.95, 2.2], [6.36, 8.82, 9.23], [10.38, 2.81, 2.43], [1.41, 4.6, 1.66], [5.71, 1.52, 9.14], [10.42, 9.82, 10.85], [11.1, 2.24, 10.59], [10.44, 5.34, 1.42], [6.21, 5.21, 3.66], [8.1, 1.64, 6.38], [8.27, 8.89, 0.7], [1.3, 6.98, 2.08], [1.75, 5.32, 8.57], [1.6, 1.29, 1.24], [3.69, 4.75, 7.05], [2.23, 2.64, 3.45], [3.28, 9.85, 5.15], [7.99, 4.36, 6.53], [2.06, 6.85, 6.43], [0.6, 9.49, 1.36], [8.79, 0.15, 0.67], [3.36, 1.31, 7.43], [10.19, 0.04, 7.03], [1.92, 11.39, 3.5]], "Si": [[10.33, 7.87, 7.86], [2.8, 0.19, 8.4], [0.18, 10.68, 7.23], [4.79, 2.39, 1.59], [1.57, 8.57, 2.22], [0.24, 8.85, 11.26], [4.44, 1.83, 10.05], [6.21, 8.54, 6.18], [8.84, 0.76, 7.51], [0.48, 5.96, 0.96], [8.89, 10.16, 11.3], [2.17, 5.33, 6.92], [4.64, 10.65, 4.67], [7.77, 9.47, 8.55], [6.99, 7.95, 0.97], [10.0, 4.32, 2.67], [7.38, 3.03, 5.89], [4.6, 8.83, 2.29], [1.82, 10.21, 4.59], [9.95, 2.91, 9.74], [7.09, 3.93, 3.1], [5.44, 7.57, 8.73], [2.41, 1.24, 2.59], [0.31, 5.45, 9.31], [2.57, 4.11, 2.7], [6.17, 6.83, 3.56]]}}, "density": {"method": "The volume that VASP's r²SCAN+rVV10 gave after the learned potential's quench.", "known_error": "It was 4% from the measured density (root mean square) in 45 oxide glasses and dense films.", "g_per_cm3": 2.5}, "thermal_conductivity": {"method": "Calculated by the harmonic theory of Allen and Feldman, in r²SCAN+rVV10 without spin, by our plane-wave PAW DFT code. That relaxed the cell's atoms again at its volume, to 0.003 eV/Å, and found its force constants by perturbation theory, at 500 eV and Γ. They were interpolated to 4×4×4 wavevectors, with the long-ranged forces of the Born charges. A mode's diffusivity sums its couplings to the others by the heat flux, and we gave that sum's delta function a Gaussian's standard deviation of 1.3 meV, which is four spacings of the lower half of the modes. The modes have Bose–Einstein statistics, and the structure is frozen at every temperature. Anharmonicity, the long free paths of sound waves, any electrons' heat and a film's interfaces are left out.", "known_error": "It usually reads low, and it failed its check on films. For about 55 bulk oxide glasses at room temperature, it gave a median 0.8 of the measured value, and 0.65 to 1.1 for eight in ten. About a quarter of those were measured as diffusivities, which we multiplied by our own heat capacities. For 19 oxide and nitride films the median was 0.8 too, but that range was 0.5 to 1.6, and it predicted the changes between one laboratory's films no better than assuming none. In–Zn and In–Ga–Zn oxides read 0.45 to 0.75, and no oxide of Hf or Zr could be checked. Other temperatures are nearly unchecked, and the cold values can be much lower still, as Si₃N₄'s was at 100 K.", "at_300_k_w_per_m_k": 0.812, "along_x_y_and_z_at_300_k_w_per_m_k": [0.846, 0.786, 0.805], "by_temperature_w_per_m_k": {"100 K": 0.426, "150 K": 0.578, "200 K": 0.682, "250 K": 0.757, "300 K": 0.812, "400 K": 0.888, "500 K": 0.935, "600 K": 0.965}}, "dielectric_response": {"method": "Perturbation theory in r²SCAN+rVV10 by our DFT code, on a shifted 2×2×2 mesh, with the ions' part from the harmonic modes at Γ. One soft mode can dominate that part in a cell.", "known_error": "These weren't themselves checked against measurements. In 356 oxide cells both constants were a median 2% above those of a method in VASP, whose static constant erred by about 25% against measured oxides. That one was 1.6 to 1.8 times too high for five of nine films with much La or Zr, and only 0.4 to 0.6 of the four highest measured constants, those of Nb₂O₅, SrTa₂O₆, LaLuO₃ and a bismuth borate.", "electronic_dielectric_constant": 2.41, "static_dielectric_constant": 5.97, "mean_born_charges_e": {"Ca": 2.3, "O": -1.71, "Si": 3.15}}, "run_times": ["r²SCAN+rVV10 relaxation, perturbation theory with a field and Allen–Feldman sums in our DFT code (102 atoms): 487 s on 16 vCPUs (AMD EPYC)."]}